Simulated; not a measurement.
{"formula": "WSe2", "space_group": "P6_3/mmc", "property": "each d shell's own U and V, and the gap and moments with them", "method": {"name": "linear response for U and V, starting from the crystal as relaxed in r²SCAN+rVV10", "program": "dft", "settings": {"element": "W"}, "run_in": "PBEsol+U+V", "as_run": ["The DFT code calculated U and V by linear response in PBEsol, without spin and with no atom moved, and repeated that until they were self-consistent."], "by_quantity": ["band gap: PBEsol with its own U and V"], "in_general": "U, the repulsion within a d shell, and V, that with the ligands' p shells, come from their occupations' response to shifted levels, self-consistently in PBEsol, on the ground state's structure and magnetic order. A U belongs to its functional and orbitals, here the 2+ ions'. Gaps missed measured ones by 0.7 eV on average. A 3d oxide's valence top can be falsely O p, as in LiCoO₂. The DFT code calculates the states, their responses and each U and V. Our own scripts take means, gaps and orbitals' shares from its outputs, and the middle of any V that it gives only as a range.", "caveats": ["U and V are calculated, but the orbitals on which they act were chosen here partly for giving gaps nearer to some measured ones, perhaps including this crystal's."]}, "notes": ["The DFT code calculated U and V by linear response in PBEsol, without spin and with no atom moved, and repeated that until they were self-consistent."], "values": {"mean_U_by_linear_response_in_eV": 3.5, "mean_V_to_the_ligands_by_linear_response_in_eV": 0.42, "band_gap_by_PBEsol+U+V_in_eV": 1.21, "largest_moment_of_an_atom_by_PBEsol+U+V_in_μB": 0, "d_share_of_the_valence-band_top_by_PBEsol+U+V_in_%": 69}, "structure": {"cell": {"a": 3.3, "c": 13.149}, "sites": [["W", "2c", "1/3", "2/3", 0.25], ["Se", "4f", "1/3", "2/3", 0.6233]], "relaxed_in": "r²SCAN+rVV10", "starting_structure": "a measured one from the Crystallography Open Database"}, "notes_on_the_results": {"notes": ["U: W 3.50 eV. V: W–Se 0.42 eV at 2.53 Å.", "Raising the d levels of one W atom drives electrons out of its shell at 0.950 per eV with the potential held, and at 0.231 once the other electrons have responded. U is roughly the difference of those two rates' reciprocals.", "Occupations of the natural d orbitals, out of 1: W, 4.76 electrons, 0.55, 0.48 × 2, 0.44 × 2 of each spin.", "Band gap: U and V give 1.21 eV, the same U alone gives 1.09 eV, and plain PBEsol gives 0.99 eV.", "Within 0.3 eV of the k-mesh's band edges, the valence band is 69% W d and 22% Se p, and the conduction band 61% W d and 29% Se p. Here d is counted on the 2+ ions' orbitals."]}, "run_times": {"this_calculation": ["PBEsol+U+V self-consistent Hubbard parameters by DFPT with ground states and bands (6 atoms, 16 k-points, 16-point q-mesh): 46 s on 4 vCPUs (AMD EPYC)."]}}